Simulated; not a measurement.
{"formula": "K3HSe2O8", "space_group": "C2/c", "property": "Seebeck coefficient against doping and temperature", "of": {"carriers": "electrons"}, "method": {"name": "Boltzmann equation at a constant relaxation time, on HSE06's bands with spin–orbit coupling, as our own script fitted them to its levels and r²SCAN's", "program": "The DFT code and BoltzTraP2 26.3.1", "known_error": "In our only tests with gaps over 1 eV in r²SCAN, on three oxides and TiCoSb, whose gaps reach 2.2 eV, it fell short of all 14 measured coefficients, typically by a third. Our checks add no k-points between the lines that a note describes, so a value can occasionally be off by several times what they show, above all where many bands cross near an edge, as in a supercell."}, "notes": ["Each mass is that of one parabolic band with as many electrons and the same conductivity or Seebeck coefficient.", "The values without an axis are for grains of all orientations side by side. In so low a symmetry the axes are the conductivity's principal ones, which are found anew at each doping and temperature.", "While one sign of carrier conducts, the coefficient depends on how the relaxation time changes with energy, and not on its length. The second set of values has scattering in proportion to the density of states, which in doped crystals missed measurements by more, nearly always falling short, and sometimes had the wrong sign.", "The highest power factor is sought among the dopings of 10¹⁷ to 10²¹ per cm³ that give the coefficient the carriers' own sign, and leave the Fermi level within 0.5 eV of the gap.", "Doping only moves the Fermi level in the static crystal's bands, which is crude at 10²¹ per cm³. Phonon drag and polarons are left out, and whether the crystal can be so doped or so heated isn't calculated.", "The remaining notes are on the crystal's structure and ground state.", "The gap in r²SCAN is typically 20 to 30% too narrow, by our tests."], "caution": "Some of these results are doubtful; see the notes after them.", "values": {"net_doping_per_cm3": [1e+18, 1e+19, 1e+20, 1e+21], "seebeck_coefficient_microvolt_per_K": {"300 K": [-419, -227, -76, null], "600 K": [-509, -313, -136, null], "900 K": [-563, -366, -180, null]}, "seebeck_coefficient_with_scattering_by_density_of_states_microvolt_per_K": {"300 K": [-372, -184, -49, null], "600 K": [-461, -266, -96, null], "900 K": [-511, -315, -133, null]}, "seebeck_coefficient_by_axis_microvolt_per_K": {"best conducting": {"300 K": [-419, -227, -76, null], "600 K": [-510, -314, -136, null], "900 K": [-563, -366, -180, null]}, "second": {"300 K": [-419, -227, -76, null], "600 K": [-509, -313, -136, null], "900 K": [-563, -366, -180, null]}, "third": {"300 K": [-418, -227, -76, null], "600 K": [-509, -313, -135, null], "900 K": [-562, -365, -179, null]}}, "conductivity_over_relaxation_time_1e18_per_ohm_m_s": {"300 K": [0.049, 0.49, 4.7, null], "600 K": [0.048, 0.47, 4.6, null], "900 K": [0.046, 0.46, 4.4, null]}, "conductivity_over_relaxation_time_by_axis_1e18_per_ohm_m_s": {"best conducting": {"300 K": [0.052, 0.51, 4.9, null], "600 K": [0.05, 0.5, 4.8, null], "900 K": [0.048, 0.48, 4.7, null]}, "second": {"300 K": [0.051, 0.5, 4.8, null], "600 K": [0.049, 0.49, 4.7, null], "900 K": [0.047, 0.47, 4.6, null]}, "third": {"300 K": [0.045, 0.45, 4.3, null], "600 K": [0.044, 0.44, 4.2, null], "900 K": [0.042, 0.42, 4.0, null]}}, "fermi_level_above_the_conduction_band_bottom_eV": {"300 K": [-0.06, 0.01, 0.13, null], "600 K": [-0.18, -0.05, 0.12, null], "900 K": [-0.31, -0.13, 0.09, null]}, "conductivity_mass_in_electron_masses": {"300 K": [0.57, 0.57, 0.6, null], "600 K": [0.59, 0.59, 0.62, null], "900 K": [0.62, 0.62, 0.64, null]}, "seebeck_mass_in_electron_masses": {"300 K": [0.56, 0.56, 0.57, null], "600 K": [0.57, 0.57, 0.57, null], "900 K": [0.57, 0.57, 0.58, null]}, "highest_power_factor_over_relaxation_time_1e10_W_per_m_K2_s": {"300 K": 3.1, "600 K": 8.4, "900 K": 15}, "doping_at_that_power_factor_per_cm3": {"300 K": 4e+19, "600 K": 1e+20, "900 K": 2e+20}, "seebeck_coefficient_at_that_power_factor_microvolt_per_K": {"300 K": -132, "600 K": -136, "900 K": -139}, "gap_of_these_bands_eV": 5.92}, "structure": {"cell": {"a": 14.928, "b": 5.904, "c": 10.088, "beta": 103.78}, "sites": [["K", "4e", 0, 0.2391, 0.25], ["K", "8f", 0.1947, 0.2662, 0.6518], ["H", "4a", 0, 0, 0], ["Se", "8f", 0.1166, 0.2293, 0.9612], ["O", "8f", 0.0015, 0.1739, 0.9364], ["O", "8f", 0.1287, 0.4624, 0.8808], ["O", "8f", 0.155, 0.2506, 0.1267], ["O", "8f", 0.1592, 0.0082, 0.9001]], "relaxed_in": "r²SCAN", "starting_structure": "a measured one from the Crystallography Open Database"}, "ground_state": {"method": "r²SCAN", "program": "dft", "energy_above_hull_meV_per_atom": 0, "magnetic_order": "none"}, "notes_on_the_results": {"notes": ["The bands are r²SCAN's, corrected by a fit to HSE06's own levels at 36 k-points. Near the edges the fit misses a point that is left out of it by about 2 meV, on average.", "The bands have a gap of 5.92 eV, against a gap of 4.65 eV in r²SCAN with spin–orbit coupling.", "Within 0.3 eV of their bottom, the conduction bands have minima at Γ (one valley).", "The sums count the calculated bands' states within 1.2 eV of the band edges, with BoltzTraP2's limit on the Fermi function's argument (fd._FD_XMAX) set to 60. For the second set, our script finds the mean squared velocity at each energy in bins of 0.005 meV, on up to eight randomly shifted k-meshes.", "BoltzTraP2 interpolated the bands from 597 k-points that symmetry leaves distinct, and misses further points near the edges by about 1 meV. The crystal's lattice planes lie up to 9.8 Å apart, so each k-point near a band edge was put on a line of 16 across the zone, at right angles to those planes. As a check, the sums were repeated with lines of half as many, and with a Fourier series that is smoother from one line to the next, each time with other random shifts. That changes the given tables of Seebeck coefficients and conductivities by 2% or less, with a coefficient's size taken as at least 86 μV/K and at most 500.", "A null Seebeck coefficient at one doping is where the Fermi level would lie over 0.5 eV beyond the gap, which wasn't calculated."]}, "run_times": {"this_property": ["r²SCAN+SOC single point with band energies, 5 runs (28 atoms, 24 k-points): from 18 s (bands at 5 k-points) to 63 s (bands at 71 k-points) on 16 vCPUs (Intel Xeon), summing to 2.8 min.", "Gaussian-process model of a hybrid's correction to the bands, 3 runs: 1 s each on 4 vCPUs (AMD EPYC), summing to 3 s.", "HSE06+SOC single point with band energies, 5 runs (28 atoms, 15 k-points, bands at 6 k-points, light settings): 1.8 to 2.2 min each on 32 vCPUs (Intel Xeon), summing to 9.8 min.", "r²SCAN+SOC single point with band energies, 7 runs (28 atoms, 24 k-points): from 2.1 min (bands at 71 k-points) to 3.7 min (bands at 72 k-points) on 16 vCPUs (Intel Xeon), summing to 20 min.", "BoltzTraP2, band interpolation and Boltzmann transport, 3 runs (28 atoms, 19 bands): from 29 s (597 irreducible k-points) to 38 s (304 irreducible k-points) on 4 vCPUs (Intel Xeon), summing to 1.8 min.", "BoltzTraP2, band interpolation and search for valleys (28 atoms, 19 bands, 103 irreducible k-points): 4 s on 4 vCPUs (Intel Xeon).", "Together these used 11 vCPU-hours."]}}